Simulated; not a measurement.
{"series": "A molecule breaks one of a surface atom's bonds (the etchant: HF; the surface: Ge(111), with one H on each top Ge atom; the site: 1; the bond: to *Ge (a back bond); the atom's end groups: Cl₃; the atom's bonds to the solid: 1; the added atom: Ge)", "what_changes": "the proton's relay", "about": "These values are gathered from the members' own records, and the series may have further members that aren't given here. A pair of members is compared in the methods that have both. The methods disagree on it if two put it in opposite orders, each by more than any stated margin, and it's otherwise too close to tell if one is within that margin. Signs are counted likewise. A percentage is null where the mean size is within the margin. Agreement between methods doesn't show that they're right.", "quantities": [{"quantity": "the barrier from the lowest earlier minimum on the surface to the saddle, in eV", "methods_and_checks": ["Plane-wave PAW DFT on slabs in VASP 6.6.1, with no zero-point terms. A learned potential proposed the structures, r²SCAN+rVV10 converged them, and any other method is a single point on those. Where 17 saddles from the same search were set against experiments, mostly for small molecules on silicon and metals, r²SCAN+rVV10's energy from the gas was off by 0.38 eV on average (70% of their mean size), and too low in 16. Against seven measured activation energies of eliminations from silanes, halodisilanes and germanes in the gas, r²SCAN+rVV10 with zero-point terms was off by 0.18 eV on average (8%), and missed our mark on the changes between like reactions (0.28 eV off, or about 100% of their mean size). On those molecules ωB97M-V (7%) and CCSD(T) (5%) met our marks. The highest step of one atom's removal didn't predict the measured activation energies of eight whole etches of Si and SiO₂, and missed our mark. Three of those, all by halogens or their atoms, had a stage for which no path to a stable product was found, and the other five were off by 0.8 eV on average (about 80%). These checks, and any counts of repeated searches, are from calculations in our DFT code, another code. The quickest 26 of 28 steps that were searched afresh in both codes had the same sort of outcome, though in one a search found only a part of the path. Their r²SCAN+rVV10 barriers and other energies differed by a mean 0.018 eV (under 2%), and by at most 0.05 eV but for two reaction energies (0.13 and 0.28 eV), whose searches probably found different products. The other 2 weren't compared. RPBE has no dispersion term, so can put a state that dispersion binds, as it does a large adsorbed molecule, far too high. The methods' agreement is therefore also counted without it. A value “on a cluster” is a hybrid's on the slab, corrected to the named method on a cluster that is cut from it, and so isn't independent of that hybrid's."], "members": [{"member": "H₂O", "r²SCAN+rVV10": 2.41, "HSE06-D3(BJ)": 2.71, "rev-vdW-DF2": 2.35, "RPBE": 2.55, "ωB97M-V on a cluster": 2.73}, {"member": "none", "r²SCAN+rVV10": 2.23, "HSE06-D3(BJ)": 2.48, "rev-vdW-DF2": 2.15, "RPBE": 2.23, "ωB97M-V on a cluster": 2.55}], "agreement": {"margin": 0.03, "all methods but RPBE and ωB97M-V on a cluster": {"on_each_member's_sign": {"agree": 2, "disagree": 0}, "on_each_pair's_order": {"agree": 1, "disagree": 0}}, "all methods": {"on_each_member's_sign": {"agree": 2, "disagree": 0}, "on_each_pair's_order": {"agree": 1, "disagree": 0}}, "HSE06-D3(BJ) against r²SCAN+rVV10": {"on_each_member's_sign": {"agree": 2, "disagree": 0}, "on_each_pair's_order": {"agree": 1, "disagree": 0}, "mean_difference": 0.275, "mean_absolute_difference_as_percent_of_the_mean_size": 11.9, "mean_absolute_difference_in_changes_between_members_as_percent_of_their_mean_size": 27.8}, "rev-vdW-DF2 against r²SCAN+rVV10": {"on_each_member's_sign": {"agree": 2, "disagree": 0}, "on_each_pair's_order": {"agree": 1, "disagree": 0}, "mean_difference": -0.07, "mean_absolute_difference_as_percent_of_the_mean_size": 3.0, "mean_absolute_difference_in_changes_between_members_as_percent_of_their_mean_size": 11.1}, "RPBE against r²SCAN+rVV10": {"on_each_member's_sign": {"agree": 2, "disagree": 0}, "on_each_pair's_order": {"agree": 1, "disagree": 0}, "mean_difference": 0.07, "mean_absolute_difference_as_percent_of_the_mean_size": 3.0, "mean_absolute_difference_in_changes_between_members_as_percent_of_their_mean_size": 77.8}, "ωB97M-V on a cluster against r²SCAN+rVV10": {"on_each_member's_sign": {"agree": 2, "disagree": 0}, "on_each_pair's_order": {"agree": 1, "disagree": 0}, "mean_difference": 0.32, "mean_absolute_difference_as_percent_of_the_mean_size": 13.8, "mean_absolute_difference_in_changes_between_members_as_percent_of_their_mean_size": 0.0}}}, {"quantity": "the largest rise on the whole way from the reactants to the products, any desorption included, in eV", "methods_and_checks": ["Plane-wave PAW DFT on slabs in VASP 6.6.1, with no zero-point terms. A learned potential proposed the structures, r²SCAN+rVV10 converged them, and any other method is a single point on those. Where 17 saddles from the same search were set against experiments, mostly for small molecules on silicon and metals, r²SCAN+rVV10's energy from the gas was off by 0.38 eV on average (70% of their mean size), and too low in 16. Against seven measured activation energies of eliminations from silanes, halodisilanes and germanes in the gas, r²SCAN+rVV10 with zero-point terms was off by 0.18 eV on average (8%), and missed our mark on the changes between like reactions (0.28 eV off, or about 100% of their mean size). On those molecules ωB97M-V (7%) and CCSD(T) (5%) met our marks. The highest step of one atom's removal didn't predict the measured activation energies of eight whole etches of Si and SiO₂, and missed our mark. Three of those, all by halogens or their atoms, had a stage for which no path to a stable product was found, and the other five were off by 0.8 eV on average (about 80%). These checks, and any counts of repeated searches, are from calculations in our DFT code, another code. The quickest 26 of 28 steps that were searched afresh in both codes had the same sort of outcome, though in one a search found only a part of the path. Their r²SCAN+rVV10 barriers and other energies differed by a mean 0.018 eV (under 2%), and by at most 0.05 eV but for two reaction energies (0.13 and 0.28 eV), whose searches probably found different products. The other 2 weren't compared. RPBE has no dispersion term, so can put a state that dispersion binds, as it does a large adsorbed molecule, far too high. The methods' agreement is therefore also counted without it. A value “on a cluster” is a hybrid's on the slab, corrected to the named method on a cluster that is cut from it, and so isn't independent of that hybrid's."], "members": [{"member": "H₂O", "r²SCAN+rVV10": 2.41, "HSE06-D3(BJ)": 2.71, "rev-vdW-DF2": 2.35, "RPBE": 2.55, "ωB97M-V on a cluster": 2.73}, {"member": "none", "r²SCAN+rVV10": 2.23, "HSE06-D3(BJ)": 2.48, "rev-vdW-DF2": 2.15, "RPBE": 2.23, "ωB97M-V on a cluster": 2.55}], "agreement": {"margin": 0.03, "all methods but RPBE and ωB97M-V on a cluster": {"on_each_member's_sign": {"agree": 2, "disagree": 0}, "on_each_pair's_order": {"agree": 1, "disagree": 0}}, "all methods": {"on_each_member's_sign": {"agree": 2, "disagree": 0}, "on_each_pair's_order": {"agree": 1, "disagree": 0}}, "HSE06-D3(BJ) against r²SCAN+rVV10": {"on_each_member's_sign": {"agree": 2, "disagree": 0}, "on_each_pair's_order": {"agree": 1, "disagree": 0}, "mean_difference": 0.275, "mean_absolute_difference_as_percent_of_the_mean_size": 11.9, "mean_absolute_difference_in_changes_between_members_as_percent_of_their_mean_size": 27.8}, "rev-vdW-DF2 against r²SCAN+rVV10": {"on_each_member's_sign": {"agree": 2, "disagree": 0}, "on_each_pair's_order": {"agree": 1, "disagree": 0}, "mean_difference": -0.07, "mean_absolute_difference_as_percent_of_the_mean_size": 3.0, "mean_absolute_difference_in_changes_between_members_as_percent_of_their_mean_size": 11.1}, "RPBE against r²SCAN+rVV10": {"on_each_member's_sign": {"agree": 2, "disagree": 0}, "on_each_pair's_order": {"agree": 1, "disagree": 0}, "mean_difference": 0.07, "mean_absolute_difference_as_percent_of_the_mean_size": 3.0, "mean_absolute_difference_in_changes_between_members_as_percent_of_their_mean_size": 77.8}, "ωB97M-V on a cluster against r²SCAN+rVV10": {"on_each_member's_sign": {"agree": 2, "disagree": 0}, "on_each_pair's_order": {"agree": 1, "disagree": 0}, "mean_difference": 0.32, "mean_absolute_difference_as_percent_of_the_mean_size": 13.8, "mean_absolute_difference_in_changes_between_members_as_percent_of_their_mean_size": 0.0}}}, {"quantity": "the saddle's energy from the gas, in eV", "methods_and_checks": ["Plane-wave PAW DFT on slabs in VASP 6.6.1, with no zero-point terms. A learned potential proposed the structures, r²SCAN+rVV10 converged them, and any other method is a single point on those. Where 17 saddles from the same search were set against experiments, mostly for small molecules on silicon and metals, r²SCAN+rVV10's energy from the gas was off by 0.38 eV on average (70% of their mean size), and too low in 16. Against seven measured activation energies of eliminations from silanes, halodisilanes and germanes in the gas, r²SCAN+rVV10 with zero-point terms was off by 0.18 eV on average (8%), and missed our mark on the changes between like reactions (0.28 eV off, or about 100% of their mean size). On those molecules ωB97M-V (7%) and CCSD(T) (5%) met our marks. The highest step of one atom's removal didn't predict the measured activation energies of eight whole etches of Si and SiO₂, and missed our mark. Three of those, all by halogens or their atoms, had a stage for which no path to a stable product was found, and the other five were off by 0.8 eV on average (about 80%). These checks, and any counts of repeated searches, are from calculations in our DFT code, another code. The quickest 26 of 28 steps that were searched afresh in both codes had the same sort of outcome, though in one a search found only a part of the path. Their r²SCAN+rVV10 barriers and other energies differed by a mean 0.018 eV (under 2%), and by at most 0.05 eV but for two reaction energies (0.13 and 0.28 eV), whose searches probably found different products. The other 2 weren't compared. RPBE has no dispersion term, so can put a state that dispersion binds, as it does a large adsorbed molecule, far too high. The methods' agreement is therefore also counted without it. A value “on a cluster” is a hybrid's on the slab, corrected to the named method on a cluster that is cut from it, and so isn't independent of that hybrid's."], "members": [{"member": "H₂O", "r²SCAN+rVV10": 1.5, "HSE06-D3(BJ)": 1.93, "rev-vdW-DF2": 1.5, "RPBE": 2.27, "ωB97M-V on a cluster": 2.0}, {"member": "none", "r²SCAN+rVV10": 1.94, "HSE06-D3(BJ)": 2.24, "rev-vdW-DF2": 1.9, "RPBE": 2.19, "ωB97M-V on a cluster": 2.33}], "agreement": {"margin": 0.03, "all methods but RPBE and ωB97M-V on a cluster": {"on_each_member's_sign": {"agree": 2, "disagree": 0}, "on_each_pair's_order": {"agree": 1, "disagree": 0}}, "all methods": {"on_each_member's_sign": {"agree": 2, "disagree": 0}, "on_each_pair's_order": {"agree": 0, "disagree": 1}}, "HSE06-D3(BJ) against r²SCAN+rVV10": {"on_each_member's_sign": {"agree": 2, "disagree": 0}, "on_each_pair's_order": {"agree": 1, "disagree": 0}, "mean_difference": 0.365, "mean_absolute_difference_as_percent_of_the_mean_size": 21.2, "mean_absolute_difference_in_changes_between_members_as_percent_of_their_mean_size": 29.5}, "rev-vdW-DF2 against r²SCAN+rVV10": {"on_each_member's_sign": {"agree": 2, "disagree": 0}, "on_each_pair's_order": {"agree": 1, "disagree": 0}, "mean_difference": -0.02, "mean_absolute_difference_as_percent_of_the_mean_size": 1.2, "mean_absolute_difference_in_changes_between_members_as_percent_of_their_mean_size": 9.1}, "RPBE against r²SCAN+rVV10": {"on_each_member's_sign": {"agree": 2, "disagree": 0}, "on_each_pair's_order": {"agree": 0, "disagree": 1}, "mean_difference": 0.51, "mean_absolute_difference_as_percent_of_the_mean_size": 29.7, "mean_absolute_difference_in_changes_between_members_as_percent_of_their_mean_size": 118.2}, "ωB97M-V on a cluster against r²SCAN+rVV10": {"on_each_member's_sign": {"agree": 2, "disagree": 0}, "on_each_pair's_order": {"agree": 1, "disagree": 0}, "mean_difference": 0.445, "mean_absolute_difference_as_percent_of_the_mean_size": 25.9, "mean_absolute_difference_in_changes_between_members_as_percent_of_their_mean_size": 25.0}}}, {"quantity": "the adsorption energy, in eV", "methods_and_checks": ["Plane-wave PAW DFT on slabs in VASP 6.6.1, with no zero-point terms. A learned potential proposed the structures, r²SCAN+rVV10 converged them, and any other method is a single point on those. Where 17 saddles from the same search were set against experiments, mostly for small molecules on silicon and metals, r²SCAN+rVV10's energy from the gas was off by 0.38 eV on average (70% of their mean size), and too low in 16. Against seven measured activation energies of eliminations from silanes, halodisilanes and germanes in the gas, r²SCAN+rVV10 with zero-point terms was off by 0.18 eV on average (8%), and missed our mark on the changes between like reactions (0.28 eV off, or about 100% of their mean size). On those molecules ωB97M-V (7%) and CCSD(T) (5%) met our marks. The highest step of one atom's removal didn't predict the measured activation energies of eight whole etches of Si and SiO₂, and missed our mark. Three of those, all by halogens or their atoms, had a stage for which no path to a stable product was found, and the other five were off by 0.8 eV on average (about 80%). These checks, and any counts of repeated searches, are from calculations in our DFT code, another code. The quickest 26 of 28 steps that were searched afresh in both codes had the same sort of outcome, though in one a search found only a part of the path. Their r²SCAN+rVV10 barriers and other energies differed by a mean 0.018 eV (under 2%), and by at most 0.05 eV but for two reaction energies (0.13 and 0.28 eV), whose searches probably found different products. The other 2 weren't compared. RPBE has no dispersion term, so can put a state that dispersion binds, as it does a large adsorbed molecule, far too high. The methods' agreement is therefore also counted without it. A value “on a cluster” is a hybrid's on the slab, corrected to the named method on a cluster that is cut from it, and so isn't independent of that hybrid's."], "members": [{"member": "H₂O", "r²SCAN+rVV10": -0.91, "HSE06-D3(BJ)": -0.78, "rev-vdW-DF2": -0.85, "RPBE": -0.27, "ωB97M-V on a cluster": -0.72}, {"member": "none", "r²SCAN+rVV10": -0.28, "HSE06-D3(BJ)": -0.23, "rev-vdW-DF2": -0.25, "RPBE": -0.04, "ωB97M-V on a cluster": -0.22}], "agreement": {"margin": 0.03, "all methods but RPBE and ωB97M-V on a cluster": {"on_each_member's_sign": {"agree": 2, "disagree": 0}, "on_each_pair's_order": {"agree": 1, "disagree": 0}}, "all methods": {"on_each_member's_sign": {"agree": 2, "disagree": 0}, "on_each_pair's_order": {"agree": 1, "disagree": 0}}, "HSE06-D3(BJ) against r²SCAN+rVV10": {"on_each_member's_sign": {"agree": 2, "disagree": 0}, "on_each_pair's_order": {"agree": 1, "disagree": 0}, "mean_difference": 0.09, "mean_absolute_difference_as_percent_of_the_mean_size": 15.1, "mean_absolute_difference_in_changes_between_members_as_percent_of_their_mean_size": 12.7}, "rev-vdW-DF2 against r²SCAN+rVV10": {"on_each_member's_sign": {"agree": 2, "disagree": 0}, "on_each_pair's_order": {"agree": 1, "disagree": 0}, "mean_difference": 0.045, "mean_absolute_difference_as_percent_of_the_mean_size": 7.6, "mean_absolute_difference_in_changes_between_members_as_percent_of_their_mean_size": 4.8}, "RPBE against r²SCAN+rVV10": {"on_each_member's_sign": {"agree": 2, "disagree": 0}, "on_each_pair's_order": {"agree": 1, "disagree": 0}, "mean_difference": 0.44, "mean_absolute_difference_as_percent_of_the_mean_size": 73.9, "mean_absolute_difference_in_changes_between_members_as_percent_of_their_mean_size": 63.5}, "ωB97M-V on a cluster against r²SCAN+rVV10": {"on_each_member's_sign": {"agree": 2, "disagree": 0}, "on_each_pair's_order": {"agree": 1, "disagree": 0}, "mean_difference": 0.125, "mean_absolute_difference_as_percent_of_the_mean_size": 21.0, "mean_absolute_difference_in_changes_between_members_as_percent_of_their_mean_size": 20.6}}}, {"quantity": "the reaction energy, in eV", "methods_and_checks": ["Plane-wave PAW DFT on slabs in VASP 6.6.1, with no zero-point terms. A learned potential proposed the structures, r²SCAN+rVV10 converged them, and any other method is a single point on those. Where 17 saddles from the same search were set against experiments, mostly for small molecules on silicon and metals, r²SCAN+rVV10's energy from the gas was off by 0.38 eV on average (70% of their mean size), and too low in 16. Against seven measured activation energies of eliminations from silanes, halodisilanes and germanes in the gas, r²SCAN+rVV10 with zero-point terms was off by 0.18 eV on average (8%), and missed our mark on the changes between like reactions (0.28 eV off, or about 100% of their mean size). On those molecules ωB97M-V (7%) and CCSD(T) (5%) met our marks. The highest step of one atom's removal didn't predict the measured activation energies of eight whole etches of Si and SiO₂, and missed our mark. Three of those, all by halogens or their atoms, had a stage for which no path to a stable product was found, and the other five were off by 0.8 eV on average (about 80%). These checks, and any counts of repeated searches, are from calculations in our DFT code, another code. The quickest 26 of 28 steps that were searched afresh in both codes had the same sort of outcome, though in one a search found only a part of the path. Their r²SCAN+rVV10 barriers and other energies differed by a mean 0.018 eV (under 2%), and by at most 0.05 eV but for two reaction energies (0.13 and 0.28 eV), whose searches probably found different products. The other 2 weren't compared. RPBE has no dispersion term, so can put a state that dispersion binds, as it does a large adsorbed molecule, far too high. The methods' agreement is therefore also counted without it. A value “on a cluster” is a hybrid's on the slab, corrected to the named method on a cluster that is cut from it, and so isn't independent of that hybrid's. A relay comes back unchanged, so it can't change this energy. Any differences here only show which forms of the surface and the product each case's search found."], "members": [{"member": "H₂O", "r²SCAN+rVV10": 0.48, "HSE06-D3(BJ)": 0.82, "rev-vdW-DF2": 0.62, "RPBE": -0.01, "ωB97M-V on a cluster": 0.62}, {"member": "none", "r²SCAN+rVV10": 0.48, "HSE06-D3(BJ)": 0.82, "rev-vdW-DF2": 0.63, "RPBE": 0.0, "ωB97M-V on a cluster": 0.61}], "agreement": {"margin": 0.03, "all methods but RPBE and ωB97M-V on a cluster": {"on_each_member's_sign": {"agree": 2, "disagree": 0}, "on_each_pair's_order": {"agree": 0, "disagree": 0, "too_close_to_tell": 1}}, "all methods": {"on_each_member's_sign": {"agree": 0, "disagree": 0, "too_close_to_tell": 2}, "on_each_pair's_order": {"agree": 0, "disagree": 0, "too_close_to_tell": 1}}, "HSE06-D3(BJ) against r²SCAN+rVV10": {"on_each_member's_sign": {"agree": 2, "disagree": 0}, "on_each_pair's_order": {"agree": 0, "disagree": 0, "too_close_to_tell": 1}, "mean_difference": 0.34, "mean_absolute_difference_as_percent_of_the_mean_size": 70.8, "mean_absolute_difference_in_changes_between_members_as_percent_of_their_mean_size": null}, "rev-vdW-DF2 against r²SCAN+rVV10": {"on_each_member's_sign": {"agree": 2, "disagree": 0}, "on_each_pair's_order": {"agree": 0, "disagree": 0, "too_close_to_tell": 1}, "mean_difference": 0.145, "mean_absolute_difference_as_percent_of_the_mean_size": 30.2, "mean_absolute_difference_in_changes_between_members_as_percent_of_their_mean_size": null}, "RPBE against r²SCAN+rVV10": {"on_each_member's_sign": {"agree": 0, "disagree": 0, "too_close_to_tell": 2}, "on_each_pair's_order": {"agree": 0, "disagree": 0, "too_close_to_tell": 1}, "mean_difference": -0.485, "mean_absolute_difference_as_percent_of_the_mean_size": 101.0, "mean_absolute_difference_in_changes_between_members_as_percent_of_their_mean_size": null}, "ωB97M-V on a cluster against r²SCAN+rVV10": {"on_each_member's_sign": {"agree": 2, "disagree": 0}, "on_each_pair's_order": {"agree": 0, "disagree": 0, "too_close_to_tell": 1}, "mean_difference": 0.135, "mean_absolute_difference_as_percent_of_the_mean_size": 28.1, "mean_absolute_difference_in_changes_between_members_as_percent_of_their_mean_size": null}}}]}